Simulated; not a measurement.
{"formula": "Co4SbAs3", "space_group": "Pm", "property": "electric field gradients and quadrupole couplings", "method": {"name": "r²SCAN", "program": "dft", "known_error": "In our tests on 74 crystals, none a known magnet or with a U, 83 quadrupole couplings lay typically 10% from the measured ones, but small ones can be far off, and in four salts with nearly degenerate d orbitals Fe's Mössbauer splittings were mostly 1.6 to 3 times too large."}, "notes": ["The gradients are for atoms at rest. Vzz is the tensor's principal value of largest size. A coupling is the size of eQVzz/h, for the isotope's tabulated quadrupole moment Q (Stone, IAEA, INDC(NDS)-0833, 2021). A site's number counts its element's sites in the structure's order.", "Spin–orbit coupling is left out, which can move the gradients at and beside Sb. In our tests it moved some heavy elements' by next to nothing, and Bi's in Bi₂Se₃ by over half.", "The gradients are those of the magnetic state, whose order, uneven filling of the orbitals or slight distortion can give a site a gradient or an asymmetry that the structure's symmetry forbids. Where it makes a site's atoms differ, the largest is given. An NQR line leaves out the hyperfine field of that order, which would split it.", "The remaining notes are on the crystal's structure and ground state.", "r²SCAN puts the magnetic metals Cr, Fe and Co too low in energy beside many of their compounds, so one that has been made can seem unstable, most of all where that element is among its competing phases."], "caution": "The crystal's structure or ground state is in some doubt; see the notes after the results.", "values": {"sites": {"Co1": {"Vzz_1e21_V_per_m2": -1.04, "asymmetry": 0.28, "isotope": "59Co", "quadrupole_coupling_size_MHz": 10.6, "highest_NQR_line_MHz": 2.24}, "Co2": {"Vzz_1e21_V_per_m2": -0.84, "asymmetry": 0.08, "isotope": "59Co", "quadrupole_coupling_size_MHz": 8.53, "highest_NQR_line_MHz": 1.83}, "Co3": {"Vzz_1e21_V_per_m2": 1.09, "asymmetry": 0.25, "isotope": "59Co", "quadrupole_coupling_size_MHz": 11.0, "highest_NQR_line_MHz": 2.35}, "Co4": {"Vzz_1e21_V_per_m2": 1.46, "asymmetry": 0.27, "isotope": "59Co", "quadrupole_coupling_size_MHz": 14.8, "highest_NQR_line_MHz": 3.15}, "Sb": {"Vzz_1e21_V_per_m2": 12.2, "asymmetry": 0.54, "isotope": "121Sb", "quadrupole_coupling_size_MHz": 160, "highest_NQR_line_MHz": 45.8}, "As1": {"Vzz_1e21_V_per_m2": 5.9, "asymmetry": 0.21, "Vzz_axis": "at 48° to its shortest bond (to Co)", "isotope": "75As", "quadrupole_coupling_size_MHz": 44.3, "highest_NQR_line_MHz": 22.3}, "As2": {"Vzz_1e21_V_per_m2": 7.55, "asymmetry": 0.03, "Vzz_axis": "at 53° to its shortest bond (to Co)", "isotope": "75As", "quadrupole_coupling_size_MHz": 56.8, "highest_NQR_line_MHz": 28.4}, "As3": {"Vzz_1e21_V_per_m2": 4.8, "asymmetry": 0.35, "Vzz_axis": "at 77° to its shortest bond (to Co)", "isotope": "75As", "quadrupole_coupling_size_MHz": 36.1, "highest_NQR_line_MHz": 18.4}}}, "structure": {"cell": {"a": 5.048, "b": 3.614, "c": 6.294, "beta": 90.1}, "sites": [["Co", "1a", 0, 0, 0], ["Co", "1a", 0.4935, 0, 0.012], ["Co", "1b", 0.003, 0.5, 0.4847], ["Co", "1b", 0.4872, 0.5, 0.4663], ["Sb", "1a", 0.7352, 0, 0.6607], ["As", "1a", 0.2351, 0, 0.3251], ["As", "1b", 0.2495, 0.5, 0.8253], ["As", "1b", 0.7557, 0.5, 0.1591]], "relaxed_in": "r²SCAN", "starting_structure": "a calculated one from the Open Quantum Materials Database"}, "ground_state": {"method": "r²SCAN", "program": "dft", "energy_above_hull_meV_per_atom": 80, "magnetic_order": "ferrimagnetic"}, "notes_on_the_results": {"notes": ["By Löwdin's projections, As1's p orbital along the axis of Vzz holds 1.17 electrons, and the two across it 1.24 each on average; As2's p orbital along the axis of Vzz holds 1.15 electrons, and the two across it 1.24 each on average; As3's p orbital along the axis of Vzz holds 1.18 electrons, and the two across it 1.23 each on average. These counts move charge from anions to cations, so they compare only between sites with like neighbours, and to about 0.03 electron. In our tests an imbalance of under 0.2 electron followed the gradient poorly.", "At Co1, Co2, Co3, Co4 and Sb, a coarser mesh of k-points may change the gradient by up to a quarter, or by 0.04 × 10²¹ V/m² where it is small.", "The remaining notes are on the crystal's structure and ground state.", "DFT often gives a metal weak moments that the real one lacks, so this one's may not be real."]}, "run_times": {"this_property": ["r²SCAN single point with electric field gradients, 2 runs (8 atoms, spin-polarised): 2.6 min (1,638 k-points) and 9.2 min (3,360 k-points) on 16 vCPUs.", "r²SCAN single point (8 atoms, 720 k-points, spin-polarised): 2.3 min on 16 vCPUs (Intel Xeon).", "Together these used 3.7 vCPU-hours."]}}